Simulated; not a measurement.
{"formula": "Rb3LiCd2F9", "space_group": "P-3m1", "property": "electric field gradients and quadrupole couplings", "method": {"name": "r²SCAN", "program": "dft", "known_error": "In our tests on 74 crystals, none a known magnet or with a U, 83 quadrupole couplings lay typically 10% from the measured ones, but small ones can be far off, and in four salts with nearly degenerate d orbitals Fe's Mössbauer splittings were mostly 1.6 to 3 times too large."}, "notes": ["The gradients are for atoms at rest. Vzz is the tensor's principal value of largest size. A coupling is the size of eQVzz/h, for the isotope's tabulated quadrupole moment Q (Stone, IAEA, INDC(NDS)-0833, 2021). A site's number counts its element's sites in the structure's order.", "The gradients are those of the magnetic state, whose order, uneven filling of the orbitals or slight distortion can give a site a gradient or an asymmetry that the structure's symmetry forbids. Where it makes a site's atoms differ, the largest is given. An NQR line leaves out the hyperfine field of that order, which would split it.", "The remaining notes are on the crystal's structure and ground state.", "Without a U, r²SCAN can turn an insulating oxide or halide with moments into a metal.", "r²SCAN can give a metal moments that are too large, or that the real one lacks, and can choose the wrong order."], "caution": "Some of these results are doubtful; see the notes after them.", "structure": {"cell": {"a": 6.02, "c": 7.421}, "sites": [["Rb", "1a", 0, 0, 0], ["Rb", "2d", "1/3", "2/3", 0.3456], ["Li", "1b", 0, 0, 0.5], ["Cd", "2d", "1/3", "2/3", 0.8212], ["F", "3e", 0.5, 0, 0], ["F", "6i", 0.1612, 0.8388, 0.6638]], "relaxed_in": "r²SCAN", "starting_structure": "a calculated one from the Alexandria database"}, "values": {"sites": {"Rb1": {"Vzz_1e21_V_per_m2": -2.93, "asymmetry": 0.0, "isotope": "87Rb", "quadrupole_coupling_size_MHz": 9.47, "highest_NQR_line_MHz": 4.74}, "Rb2": {"Vzz_1e21_V_per_m2": 1.88, "asymmetry": 0.0, "isotope": "87Rb", "quadrupole_coupling_size_MHz": 6.05, "highest_NQR_line_MHz": 3.03}, "Li": {"Vzz_1e21_V_per_m2": -0.01}, "Cd": {"Vzz_1e21_V_per_m2": 0.67, "asymmetry": 0.0}, "F1": {"Vzz_1e21_V_per_m2": 13.2, "asymmetry": 0.0}, "F2": {"Vzz_1e21_V_per_m2": 10.5, "asymmetry": 0.01}}}, "ground_state": {"method": "r²SCAN", "program": "dft", "energy_above_hull_meV_per_atom": 9, "magnetic_order": "ferromagnetic", "kind_of_order_is_decided_in_this_method": false}, "notes_on_the_results": {"notes": ["At Rb1, Rb2, Cd, F1 and F2, a coarser mesh of k-points may change the gradient by up to a quarter, or by 0.04 × 10²¹ V/m² where it is small.", "At Li the asymmetry comes out as 0.00, with Vzz along c, and 7Li's coupling and highest NQR line as 0.011 and 0.005 MHz. Only Vzz is given as a value, and it shows only that the gradient is near zero, since in a metal so small a one may be mostly the k-mesh's noise.", "The remaining notes are on the crystal's structure and ground state.", "The magnetic order is undecided, since a rougher run with opposed spins, which are slight within the atomic spheres, ended near or below parallel spins and wasn't followed up.", "The ground state's Fermi level lies about 0.2 eV below a gap of about 5.2 eV, with 1 hole between them for every 15 atoms."]}, "run_times": {"this_property": ["r²SCAN single point with electric field gradients, 2 runs (15 atoms, spin-polarised): 13 s (448 k-points) and 75 s (972 k-points) on 16 vCPUs."]}}